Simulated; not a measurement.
{"formula": "Sr(OH)2·H2O", "space_group": "Pmc2_1", "property": "Bader charges", "method": {"name": "r²SCAN+rVV10, with Bader's analysis of the density", "program": "our DFT code", "known_error": "In our tests on over 100 crystals, our DFT code's and VASP's mean charges of an element differed by 0.01 e in the median, and by about 0.3 e at most, in perchlorates, where our DFT code's match a calculation with all the electrons."}, "notes": ["Sites are numbered by element in the order of the structure's list, and are given only where an element's atoms differ by 0.05 e or more.", "A Bader charge is not an oxidation state: in a salt it's usually smaller, and in an alloy it also counts how the atoms share the space.", "Our own script averages the atoms' charges, and gives any maximum of the density on a bond between two like atoms of a non-metal or metalloid to those atoms.", "The remaining notes are on the crystal's structure and ground state.", "The gap in r²SCAN+rVV10 is typically 20 to 30% too narrow, by our tests."], "caution": "The crystal's structure or ground state is in some doubt; see the notes after the results.", "structure": {"cell": {"a": 3.646, "b": 6.117, "c": 6.578}, "sites": [["Sr", "2a", 0, 0.1317, 0], ["O", "2a", 0, 0.2837, 0.3767], ["O", "2b", 0.5, 0.0632, 0.7162], ["O", "2b", 0.5, 0.4426, 0.011], ["H", "2b", 0.5, 0.2029, 0.648], ["H", "2b", 0.5, 0.4696, 0.1556], ["H", "4c", 0.2091, 0.3766, 0.4245]], "relaxed_in": "r²SCAN+rVV10", "starting_structure": "a calculated one from the Materials Project"}, "values": {"mean_charges_e": {"Sr": 1.65, "O": -1.32, "H": 0.58}, "charges_of_unlike_sites_e": {"H1": 0.52, "H2": 0.54, "H3": 0.62}, "mean_basin_volumes_Å3": {"Sr": 16.7, "O": 16.2, "H": 2.0}}, "ground_state": {"method": "r²SCAN+rVV10", "program": "our DFT code", "energy_above_hull_meV_per_atom": 0, "magnetic_order": "none"}, "notes_on_the_results": {"notes": ["The remaining notes are on the crystal's structure and ground state.", "Learned potentials relaxed some other structures of this formula and put them higher, and DFT didn't calculate them, so one may still be lower."]}, "run_times": {"this_property": ["Our DFT code, r²SCAN+rVV10 single point with Bader charges (16 atoms, 240 k-points): 17 s on 4 vCPUs (AMD EPYC)."]}}